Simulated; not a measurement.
{"formula": "EuBe3O4", "space_group": "P-62c", "property": "Bader charges", "method": {"name": "r²SCAN, with Bader's analysis of the density", "program": "our DFT code", "known_error": "In our tests on over 100 crystals, our DFT code's and VASP's mean charges of an element differed by 0.01 e in the median, and by about 0.3 e at most, in perchlorates, where our DFT code's match a calculation with all the electrons."}, "notes": ["Sites are numbered by element in the order of the structure's list, and are given only where an element's atoms differ by 0.05 e or more.", "A Bader charge is not an oxidation state: in a salt it's usually smaller, and in an alloy it also counts how the atoms share the space.", "Our own script averages the atoms' charges, and gives any maximum of the density on a bond between two like atoms of a non-metal or metalloid to those atoms.", "The remaining notes are on the crystal's structure and ground state.", "r²SCAN can make the volume of a compound of divalent Eu 5% too small.", "r²SCAN puts europium's filled 4f states too high, so the real gap may be much wider than r²SCAN's.", "r²SCAN can choose the wrong magnetic order, or give one to a crystal that really has none."], "caution": "The crystal's structure or ground state is in some doubt; see the notes after the results.", "structure": {"cell": {"a": 4.574, "c": 8.908}, "sites": [["Eu", "2c", "1/3", "2/3", 0.25], ["Be", "2a", 0, 0, 0], ["Be", "4f", "1/3", "2/3", 0.571], ["O", "2d", "2/3", "1/3", 0.25], ["O", "6g", 0.3355, 0, 0]], "relaxed_in": "r²SCAN", "starting_structure": "a calculated one, made by putting other elements into a structure from the Materials Project or the Crystallography Open Database and relaxing it with the learned potential PET-OMat"}, "values": {"mean_charges_e": {"Eu": 1.6, "Be": 1.75, "O": -1.71}, "charges_of_unlike_sites_e": {"O1": -1.66, "O2": -1.73}, "mean_basin_volumes_Å3": {"Eu": 18.7, "Be": 1.4, "O": 14.4}}, "ground_state": {"method": "r²SCAN", "program": "our DFT code", "energy_above_hull_meV_per_atom": 25, "magnetic_order": "ferromagnetic", "kind_of_order_is_decided_in_this_method": false}, "notes_on_the_results": {"notes": ["The remaining notes are on the crystal's structure and ground state.", "The magnetic order is undecided, since the lowest states are too close to rank with confidence.", "The gap depends on the order: in r²SCAN and on the same k-points, another state, with opposed spins and no net moment, has a gap that is 0.07 eV wider."]}, "run_times": {"this_property": ["Our DFT code, r²SCAN single point with Bader charges (16 atoms, 384 k-points, spin-polarised): 86 s on 4 vCPUs (Intel Xeon)."]}}